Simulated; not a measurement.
{"material": "amorphous SiO₂/largely crystalline HfO₂ with an oxide layer of 50% Na and 50% Zr", "family": "dipole layers between amorphous silica and largely crystalline hafnia", "design": {"dopant": "Zr", "codopant": "Na", "share": 50}, "added_cations_1e14_per_cm2": {"Na": 3.63, "Zr": 3.63}, "method": "Learned potentials made this structure. NEP89 quenched the two films, and PET-MAD relaxed them, and then, with every mass set to 25 u, melted the middle of the stack at 5000 K, held it at 3200 K for 4.5 ps, cooled it to 1400 K in 9 ps and then to 100 K, and relaxed it. r²SCAN at 500 eV (PAW, Γ point, dipole correction) then relaxed it for up to 12 steps, towards 0.12 eV/Å. Atoms tagged 0 stayed where the potentials put them, and those tagged 2 moved as one body. The undoped stacks' and crystalline oxides' values were calculated beforehand in the DFT code, with the same PAW files. A threshold shift is the vacuum step of a blank, which is the same stack with a layer of HfO₂, less this stack's.", "check_against_measurements": "This method missed its check: for six elements, differences between mean shifts were 0.32 V off, where 0.25 was allowed and predicting no change gives 0.44. That supports a large change's direction, and not its size. The other quantities are unchecked. No measured shift was compared for Na. No measured shift was compared for Zr.", "limits": "There is no silicon channel, gate metal or fixed charge, and the layer was put at the interface by hand. The potentials have no explicit long-range electrostatics. PET-MAD's energies favour large dipoles more than r²SCAN's do, so it probably exaggerates differences between layers. The slab's free faces can set its gap. The melt's height is fixed by an assumed volume for each oxide, which the added thickness mostly repeats.", "note": "This is one small glass. Its step scatters from glass to glass by 0.6 to 1.2 V, depending on the layer, so only the mean of many is a prediction. A state's shares are as the DFT code divides it among the atoms, and another division would give other shares.", "zero_of_the_shifts": "The blank only adds HfO₂ to HfO₂, which should shift nothing, yet its vacuum step lies 0.26 ± 0.05 V from that of the stack with no layer, for an unknown cause. So the zero of these shifts is unsure by about that much, and those from the blank were mostly more negative than the measured ones.", "threshold_shift_of_all_cells_V": {"mean": -0.966, "standard_error": 0.083, "cells": 127, "mean_from_the_stack_with_no_layer": -0.701}, "r2SCAN": {"vacuum_step_hafnia_less_silica_eV": -0.494, "slab_gap_eV": 4.211, "highest_filled_state_shares": {"Si": 0.0, "O": 0.95, "Hf": 0.05, "Na": 0.0, "Zr": 0.0}, "lowest_empty_state_shares": {"Si": 0.0, "O": 0.33, "Hf": 0.11, "Na": 0.0, "Zr": 0.55}, "threshold_shift_V": -1.2, "largest_force_left_eV_per_angstrom": 0.402, "dopants": {"Na": {"effective_coordination_number": 4.97, "oxygen_bond_angstrom": 2.378, "share_of_its_oxygens_on_Si": 0.64, "share_of_its_oxygens_on_Hf": 0.5}, "Zr": {"effective_coordination_number": 5.33, "oxygen_bond_angstrom": 2.086, "share_of_its_oxygens_on_Si": 0.41, "share_of_its_oxygens_on_Hf": 0.65}}, "Si_O_Si_bridges": 40, "oxygens_on_one_Si": 17, "O_O_bonds": 0}, "structure_from_the_learned_potentials": {"cell_angstrom": [10.5, 10.5, 29.0], "elements": "Si O O O O O Si O O O O O Si Si O Si O O O Si O O O Si O Si Si Si O O Si Si O Si Si Si O O O Si Si O Si O O Si O O O O O Si O Si O O O O Si O Si O Si O O O O O O O O O O O O O O O Hf Hf O O O O O Hf Hf Hf Hf O O O O O O O Hf O Hf Hf O Hf O Hf Hf O O O O O Hf O O O O O O Hf O O O Hf O O Hf Hf O Hf O O Hf O Hf Hf O Hf O O O O O O Hf Hf Na O Zr Na O O O Zr Na Na O O O O Zr Zr O O", "tags": "110111110011111110000100100001110110001000001000001010101010001011100111111222121221212111212211212222212221112112122112121111122212212211122211111111111111111111", "positions_angstrom": [[9.784, 1.644, 11.866], [0.461, 7.127, 12.424], [5.498, 1.942, 7.962], [4.465, 8.455, 15.129], [6.9, 3.282, 13.666], [6.243, 6.536, 10.994], [2.551, 6.787, 9.607], [2.024, 2.722, 14.685], [8.62, 5.064, 6.862], [3.021, 6.167, 8.169], [2.955, 2.882, 12.145], [8.602, 5.909, 12.244], [5.305, 7.887, 10.841], [6.883, 2.165, 12.513], [3.828, 7.578, 10.239], [9.194, 4.754, 16.818], [5.415, 8.693, 12.215], [2.45, 4.68, 5.959], [6.457, 4.384, 8.191], [3.416, 8.642, 6.423], [3.221, 0.674, 7.602], [8.251, 5.861, 9.438], [1.993, 8.897, 7.219], [6.089, 3.212, 7.14], [9.018, 8.252, 13.864], [8.752, 9.887, 7.484], [2.376, 6.126, 6.654], [6.188, 8.374, 7.974], [5.011, 3.895, 6.136], [3.76, 1.509, 10.055], [1.724, 6.113, 12.289], [4.08, 1.811, 11.628], [9.232, 0.253, 6.185], [7.861, 6.497, 10.874], [9.373, 7.404, 12.564], [0.744, 7.982, 7.746], [3.233, 3.182, 7.955], [9.786, 8.64, 7.657], [1.198, 7.661, 9.281], [7.53, 5.58, 7.978], [8.826, 3.444, 6.764], [0.48, 1.343, 7.802], [0.002, 1.269, 6.243], [3.533, 9.895, 5.393], [2.045, 5.74, 10.736], [3.462, 3.5, 6.356], [7.404, 2.807, 6.292], [4.726, 8.61, 7.357], [8.807, 0.345, 8.804], [3.287, 2.171, 5.449], [0.87, 5.405, 19.431], [3.953, 1.818, 8.504], [9.558, 0.216, 12.542], [2.821, 0.724, 5.996], [3.052, 6.718, 12.94], [9.991, 2.781, 5.836], [7.014, 10.035, 15.326], [9.069, 2.975, 8.306], [4.005, 8.038, 16.861], [6.768, 6.92, 7.556], [9.789, 1.638, 8.863], [0.836, 6.633, 6.816], [1.744, 3.189, 13.161], [7.237, 9.408, 7.31], [4.048, 0.542, 12.594], [10.368, 1.698, 10.355], [0.307, 2.515, 12.766], [3.229, 7.18, 5.742], [1.272, 0.677, 5.482], [1.328, 4.76, 13.101], [5.586, 2.459, 11.579], [6.111, 8.666, 9.588], [3.566, 5.337, 19.939], [8.667, 5.356, 20.023], [4.742, 1.021, 15.253], [10.078, 5.394, 23.558], [2.021, 5.4, 23.597], [7.589, 3.652, 21.789], [0.354, 2.011, 16.163], [0.873, 0.144, 23.178], [3.52, 7.334, 18.512], [10.115, 3.643, 21.6], [2.022, 8.893, 23.597], [9.191, 8.724, 19.87], [4.822, 5.406, 23.539], [9.365, 0.089, 18.993], [3.453, 8.898, 22.063], [2.887, 0.281, 18.6], [3.712, 2.688, 15.966], [9.37, 9.429, 17.182], [4.824, 1.905, 23.541], [2.323, 1.6, 17.001], [10.115, 7.146, 21.601], [4.864, 7.15, 21.58], [3.311, 1.937, 19.846], [1.014, 10.022, 18.726], [8.706, 5.401, 22.085], [4.3, 4.376, 14.88], [8.705, 1.902, 22.085], [0.873, 7.146, 23.179], [7.591, 7.153, 21.789], [6.114, 0.154, 23.172], [4.823, 8.903, 23.537], [2.334, 5.773, 18.194], [0.874, 3.645, 23.18], [2.335, 0.146, 21.779], [4.863, 3.649, 21.584], [4.899, 0.499, 17.909], [10.263, 1.566, 17.909], [0.896, 7.281, 17.758], [6.115, 3.652, 23.172], [8.398, 4.916, 15.41], [3.864, 9.511, 19.802], [7.263, 5.403, 23.602], [6.084, 2.338, 19.566], [2.337, 3.649, 21.782], [10.078, 8.902, 23.557], [9.916, 6.819, 19.302], [6.124, 6.231, 14.676], [2.025, 1.895, 23.597], [9.058, 6.192, 17.554], [6.115, 7.153, 23.169], [6.05, 5.071, 19.18], [7.408, 0.296, 18.343], [5.317, 7.025, 19.39], [4.183, 6.429, 14.52], [8.325, 2.399, 11.745], [3.454, 1.898, 22.065], [7.265, 1.905, 23.607], [7.587, 0.155, 21.791], [4.505, 3.601, 19.383], [7.262, 8.905, 23.603], [3.453, 5.401, 22.065], [5.79, 10.453, 19.698], [2.334, 7.148, 21.778], [8.705, 8.904, 22.083], [8.766, 1.936, 20.007], [0.157, 4.075, 16.536], [6.397, 8.623, 19.858], [4.862, 0.152, 21.584], [10.082, 1.895, 23.553], [10.113, 0.142, 21.598], [7.674, 3.618, 19.487], [6.477, 4.36, 15.202], [7.668, 9.982, 10.992], [8.631, 7.963, 11.152], [5.248, 10.012, 13.882], [9.238, 4.148, 13.499], [3.42, 4.004, 17.659], [6.856, 0.624, 12.996], [2.958, 9.314, 17.025], [9.04, 10.323, 14.527], [7.563, 7.696, 16.239], [0.63, 3.124, 19.673], [3.177, 6.657, 16.248], [8.296, 3.666, 17.651], [5.541, 7.787, 17.41], [8.992, 1.68, 15.267], [6.434, 0.954, 16.669], [0.786, 9.099, 16.938], [0.448, 10.429, 15.302], [5.805, 2.943, 16.551]]}, "structure_after_r2SCAN": {"cell_angstrom": [10.5, 10.5, 29.0], "elements": "Si O O O O O Si O O O O O Si Si O Si O O O Si O O O Si O Si Si Si O O Si Si O Si Si Si O O O Si Si O Si O O Si O O O O O Si O Si O O O O Si O Si O Si O O O O O O O O O O O O O O O Hf Hf O O O O O Hf Hf Hf Hf O O O O O O O Hf O Hf Hf O Hf O Hf Hf O O O O O Hf O O O O O O Hf O O O Hf O O Hf Hf O Hf O O Hf O Hf Hf O Hf O O O O O O Hf Hf Na O Zr Na O O O Zr Na Na O O O O Zr Zr O O", "tags": "110111110011111110000100100001110110001000001000001010101010001011100111111222121221212111212211212222212221112112122112121111122212212211122211111111111111111111", "positions_angstrom": [[9.692, 1.559, 11.859], [0.48, 7.132, 12.323], [5.498, 1.942, 7.962], [4.508, 8.364, 14.93], [6.926, 3.067, 13.804], [6.239, 6.483, 10.908], [2.529, 6.774, 9.591], [2.029, 2.771, 14.553], [8.62, 5.064, 6.862], [3.021, 6.167, 8.169], [2.819, 2.862, 11.996], [8.614, 5.887, 12.148], [5.291, 7.83, 10.791], [6.807, 2.132, 12.507], [3.807, 7.548, 10.213], [9.277, 4.805, 16.473], [5.384, 8.592, 12.176], [2.45, 4.68, 5.959], [6.457, 4.384, 8.191], [3.416, 8.642, 6.423], [3.221, 0.674, 7.602], [8.291, 5.864, 9.396], [1.993, 8.897, 7.219], [6.089, 3.212, 7.14], [9.044, 8.158, 13.826], [8.752, 9.887, 7.484], [2.376, 6.126, 6.654], [6.188, 8.374, 7.974], [5.011, 3.895, 6.136], [3.801, 1.48, 10.036], [1.684, 6.047, 12.198], [4.024, 1.824, 11.613], [9.232, 0.253, 6.185], [7.861, 6.496, 10.818], [9.386, 7.368, 12.496], [0.744, 7.982, 7.746], [3.233, 3.182, 7.955], [9.786, 8.64, 7.657], [1.193, 7.672, 9.276], [7.53, 5.58, 7.978], [8.826, 3.444, 6.764], [0.48, 1.343, 7.802], [0.002, 1.269, 6.243], [3.533, 9.895, 5.393], [1.994, 5.676, 10.641], [3.462, 3.5, 6.356], [7.404, 2.807, 6.292], [4.726, 8.61, 7.357], [8.807, 0.345, 8.804], [3.287, 2.171, 5.449], [0.917, 5.435, 19.193], [3.953, 1.818, 8.504], [9.448, 0.134, 12.504], [2.821, 0.724, 5.996], [3.056, 6.538, 12.839], [9.991, 2.781, 5.836], [6.983, 9.973, 15.129], [9.069, 2.975, 8.306], [4.043, 7.974, 16.615], [6.768, 6.92, 7.556], [9.789, 1.638, 8.863], [0.836, 6.633, 6.816], [1.641, 3.156, 13.042], [7.237, 9.408, 7.31], [3.952, 0.528, 12.53], [10.329, 1.695, 10.365], [0.215, 2.395, 12.806], [3.229, 7.18, 5.742], [1.272, 0.677, 5.482], [1.149, 4.699, 12.928], [5.48, 2.584, 11.669], [6.104, 8.649, 9.577], [3.632, 5.302, 19.613], [8.699, 5.325, 19.668], [4.82, 1.033, 15.075], [10.095, 5.378, 23.218], [2.038, 5.383, 23.257], [7.606, 3.635, 21.449], [0.415, 1.971, 15.953], [0.89, 0.128, 22.838], [3.544, 7.312, 18.235], [10.133, 3.627, 21.26], [2.039, 8.877, 23.257], [9.245, 8.725, 19.511], [4.84, 5.389, 23.199], [9.452, 0.126, 18.778], [3.471, 8.882, 21.722], [2.948, 0.226, 18.336], [3.76, 2.665, 15.764], [9.401, 9.387, 16.652], [4.842, 1.889, 23.2], [2.373, 1.532, 16.766], [10.132, 7.129, 21.261], [4.881, 7.134, 21.24], [3.36, 1.908, 19.526], [1.043, 9.954, 18.428], [8.723, 5.385, 21.745], [4.432, 4.303, 14.705], [8.723, 1.885, 21.744], [0.891, 7.13, 22.839], [7.608, 7.137, 21.449], [6.131, 0.137, 22.832], [4.84, 8.887, 23.196], [2.365, 5.745, 17.918], [0.892, 3.629, 22.839], [2.352, 0.129, 21.439], [4.88, 3.632, 21.244], [4.973, 0.404, 17.666], [10.384, 1.572, 17.727], [0.929, 7.245, 17.431], [6.133, 3.636, 22.832], [8.57, 4.932, 15.035], [3.892, 9.431, 19.532], [7.28, 5.387, 23.262], [6.158, 2.309, 19.303], [2.355, 3.632, 21.442], [10.096, 8.886, 23.216], [9.96, 6.805, 18.991], [6.251, 6.134, 14.703], [2.042, 1.879, 23.257], [9.103, 6.217, 17.234], [6.133, 7.137, 22.829], [6.094, 5.028, 18.867], [7.516, 0.258, 18.086], [5.354, 6.986, 19.103], [4.321, 6.305, 14.345], [8.254, 2.379, 11.72], [3.472, 1.882, 21.725], [7.283, 1.888, 23.267], [7.605, 0.139, 21.45], [4.567, 3.558, 19.038], [7.28, 8.888, 23.263], [3.471, 5.384, 21.724], [5.867, 10.399, 19.421], [2.352, 7.132, 21.438], [8.723, 8.888, 21.743], [8.813, 1.954, 19.669], [0.203, 4.044, 16.393], [6.452, 8.576, 19.574], [4.879, 0.135, 21.244], [10.1, 1.879, 23.213], [10.131, 0.126, 21.258], [7.702, 3.613, 19.13], [6.648, 4.297, 15.29], [7.648, 9.963, 10.976], [8.613, 7.959, 11.106], [5.217, 9.981, 13.761], [9.181, 4.085, 13.18], [3.353, 3.971, 17.397], [6.715, 0.557, 12.758], [3.002, 9.265, 16.741], [9.094, 10.175, 14.597], [7.593, 7.651, 15.956], [0.752, 3.151, 19.372], [3.237, 6.571, 15.999], [8.109, 3.812, 17.161], [5.582, 7.729, 17.167], [8.91, 1.532, 15.338], [6.534, 0.948, 16.438], [0.873, 9.062, 16.648], [0.587, 10.504, 15.071], [5.715, 2.916, 16.576]]}, "run_times": ["melt and quench of 2 cells with the learned potential PET-MAD, 64 runs (162 atoms): 2,088 to 6,656 s each on 4 vCPUs (AMD EPYC, Intel Xeon).", "r²SCAN relaxation, 127 runs (162 atoms): 109 to 982 s each on 16 vCPUs (AMD EPYC, Intel Xeon).", "HSE06 single point, 4 runs (162 atoms): 477 to 1,001 s each on 16 vCPUs (AMD EPYC, Intel Xeon)."]}